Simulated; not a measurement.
{"formula": "Y6Ru5Cu", "space_group": "Immm", "property": "Mössbauer parameters", "of": {"nucleus": "99Ru"}, "method": {"name": "r²SCAN", "program": "dft", "known_error": "In our tests its isomer shifts missed 11 measured ones by 0.06 mm/s on average, of a range of 1.9."}, "notes": ["The parameters are for atoms at rest. Velocities are for the γ ray of 89.4 keV. The coupling is eQVzz, for the excited level's tabulated quadrupole moment Q of +231 mb (Stone, IAEA, INDC(NDS)-0833, 2021). A site's number counts its element's sites in the structure's order.", "The isomer shift is against Ru metal, from the density at the nucleus by a straight line that is fitted to the measured shifts of 11 sites. Four of those are complex ions, which we calculated in salts of our own choice. We haven't compared this nucleus's calculated couplings with measured ones."], "values": {"sites": {"Ru1": {"isomer_shift_mm_per_s": -0.13, "quadrupole_coupling_mm_per_s": 0.48, "Vzz_1e21_V_per_m2": 6.21, "asymmetry": 0.01, "Vzz_axis": "along b"}, "Ru2": {"isomer_shift_mm_per_s": -0.2, "quadrupole_coupling_mm_per_s": 0.04, "Vzz_1e21_V_per_m2": 0.52, "asymmetry": 0.34, "Vzz_axis": "along c"}, "Ru3": {"isomer_shift_mm_per_s": -0.14, "quadrupole_coupling_mm_per_s": -0.2, "Vzz_1e21_V_per_m2": -2.56, "asymmetry": 0.52, "Vzz_axis": "along b"}}, "mean_isomer_shift_mm_per_s": -0.16}, "structure": {"cell": {"a": 4.821, "b": 6.818, "c": 14.387}, "sites": [["Y", "4g", 0, 0.2446, 0], ["Y", "8l", 0, 0.2532, 0.3312], ["Ru", "2b", 0, 0.5, 0.5], ["Ru", "4i", 0, 0, 0.1656], ["Ru", "4j", 0.5, 0, 0.3344], ["Cu", "2c", 0.5, 0.5, 0]], "relaxed_in": "r²SCAN", "starting_structure": "a guess, made by putting other elements into a known structure and scaling its cell"}, "ground_state": {"method": "r²SCAN", "program": "dft", "energy_above_hull_meV_per_atom": 14, "magnetic_order": "none"}, "notes_on_the_results": {"notes": ["By Löwdin's projections, Ru1's d orbitals hold 7.60 electrons, and dxy + dx²−y² − (dxz + dyz)/2 − dz² is −0.05, with z along the axis of Vzz; Ru2's d orbitals hold 7.56 electrons, and dxy + dx²−y² − (dxz + dyz)/2 − dz² is 0.00, with z along the axis of Vzz; Ru3's d orbitals hold 7.61 electrons, and dxy + dx²−y² − (dxz + dyz)/2 − dz² is +0.01, with z along the axis of Vzz. These counts move charge from anions to cations, so they compare only between sites with like neighbours, and to about 0.03 electron. A positive imbalance makes Vzz more positive, but uneven p orbitals, which aren't counted, often outweigh it."]}, "run_times": {"this_property": ["r²SCAN single point with electric field gradients, 2 runs (12 atoms): 22 s (432 k-points) and 33 s (960 k-points) on 16 vCPUs (Intel Xeon).", "r²SCAN single point (12 atoms, 432 k-points): 23 s on 16 vCPUs (Intel Xeon).", "Together these used 21 vCPU-minutes."]}}